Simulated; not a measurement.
{"formula": "Pb2Cu2Cl7", "space_group": "C2/m", "property": "relaxed structure and formation energy", "method": {"name": "r²SCAN+U+rVV10 (U = 3 eV on Cu)", "program": "dft", "known_error": "On oxides, oxysalts and halides of mono- and divalent Cu in our tests, each left out of the fit of its elements' energies, it missed measured formation enthalpies by 0.02 eV per atom on average. Its competing phases and elements may have used any of our builds. Put on one zero, their energies agreed within 0.13 meV per atom in nine of ten, but about one magnetic run in fifty ended in another state."}, "notes": ["The values with spin–orbit coupling rest on a further run, with no atom moved and the spins started along c. All the others leave it out. In our tests on four compounds of Pb, formation energies lay 0.12 eV per atom below measured enthalpies on average without the coupling, and 0.03 below with it.", "The hull is built from a list of measured and predicted phases of these elements, in the same method. Most of those were relaxed by a learned potential and then loosely by DFT, which in a few left the potential's cell as it was.", "The energies of the metals with a U, and of O₂, F₂ and Cl₂, each have a shift that is fitted to measured formation enthalpies.", "A label such as Cl1 counts that element's sites, in the structure's order.", "The formation energy is relative to fcc Pb, Cu's fitted energy and Cl₂'s fitted energy.", "Our list of phases has no other structure of this formula, so none was compared.", "Its gap is called direct or indirect in the zone of the magnetic cell, which is twice as large as the crystal's primitive cell and folds its bands.", "In our tests on five chlorides and bromides, the gap in r²SCAN with a U was up to 1.5 eV too narrow.", "r²SCAN+U+rVV10 can choose the wrong magnetic order, or give one to a crystal that really has none.", "Where Cu is beyond divalent, the gap and the moments can be false: r²SCAN with a U gave both to LaCuO₃, whose films are paramagnetic metals (Wang et al., arXiv:2504.07369, 2025)."], "caution": "Some of these results are doubtful; see the notes after them.", "structure": {"cell": {"a": 8.942, "b": 10.52, "c": 6.463, "beta": 98.74}, "sites": [["Pb", "4g", 0, 0.2815, 0], ["Cu", "4i", 0.2431, 0, 0.4477], ["Cl", "2c", 0, 0, 0.5], ["Cl", "4i", 0.371, 0, 0.783], ["Cl", "8j", 0.2235, 0.3191, 0.7344]], "relaxed_in": "r²SCAN+U+rVV10 (U = 3 eV on Cu)", "before_relaxation": {"source": "a calculated one from the Alexandria database", "space_group": "C2/m", "cell": {"a": 9.093, "b": 11.498, "c": 6.457, "beta": 99.35}, "sites": [["Pb", "4g", 0, 0.3045, 0], ["Cu", "4i", 0.2308, 0, 0.4151], ["Cl", "2c", 0, 0, 0.5], ["Cl", "4i", 0.3866, 0, 0.7467], ["Cl", "8j", 0.2434, 0.3289, 0.7555]]}}, "values": {"formation_energy_eV_per_atom": -0.997, "energy_above_hull_meV_per_atom": 97, "band_gap_eV": 0.75, "gap_is_direct": true, "least_direct_gap_eV": 0.75, "density_g_per_cm3": 4.36, "volume_Å3_per_atom": 27.31, "magnetic_order": "antiferromagnetic", "kind_of_order_is_decided_in_this_method": true, "net_moment_μB_per_formula_unit": 0.0, "formation_energy_with_spin_orbit_eV_per_atom": -0.941, "band_gap_with_spin_orbit_eV": 0.73, "dimensions_of_bonding": 3, "is_polar": false, "nearest_neighbours_Å": {"Cu–Cl": 2.25, "Pb–Cl": 2.84}, "neighbours": {"Pb": "6 Cl (2 at 2.84, 2 at 2.85 and 2 at 2.98 Å)", "Cu": "4 Cl (1 at 2.25, 2 at 2.28 and 1 at 2.29 Å) [CuCl₄ tetrahedron, angles 102 to 114°]", "Cl1": "2 Cu at 2.25 Å (180° apart)", "Cl2": "1 Cu at 2.29 Å and 2 Pb at 2.84 Å", "Cl3": "1 Cu at 2.28 Å and 2 Pb at 2.85 and 2.98 Å"}, "lowest_mixture_of_other_formulas": [{"formula": "PbCl2", "space_group": "Pnma", "share_of_atoms": 0.545, "formation_energy_eV_per_atom": -1.389, "structure_is_from": "the Materials Project"}, {"formula": "CuCl2", "space_group": "C2/m", "share_of_atoms": 0.273, "formation_energy_eV_per_atom": -0.754, "structure_is_from": "the Materials Project"}, {"formula": "CuCl", "space_group": "F-43m", "share_of_atoms": 0.182, "formation_energy_eV_per_atom": -0.718, "structure_is_from": "the Materials Project"}], "energy_above_that_mixture_meV_per_atom": 97}, "notes_on_the_results": {"notes": ["DFT reaches this structure both by itself and after a learned potential has taken the relaxation's first steps. No distortion of lower symmetry was looked for, except any that an order of spins or orbitals brings, so the crystal may be unstable against one.", "Through its 6 Cl, Pb shares edges with 3 Pb, and corners with 6 Cu. Through its 4 Cl, Cu shares corners with 6 Pb and 1 Cu (Cu–Cl–Cu 180°).", "Occupations of the d shells' natural orbitals, out of 1 for each spin, with U = 3 eV on Cu: Cu, majority 1.00 × 2, 0.99 × 3 and minority 1.00 × 2, 0.99 × 2, 0.68.", "The electrons with a U may settle in several states, and this is the lowest that a search found in this cell.", "Spin–orbit coupling changes the gap by at most a third, and on average narrows the direct gaps by under a third of the least one, so the bands are taken not to be inverted by it."]}, "run_times": {"relaxation_and_ground_state": ["The learned potential PET-MAD, first guess at the structure, which DFT may not use (11 atoms): 8 s on 4 vCPUs (AMD EPYC).", "r²SCAN+U+rVV10 single point, 10 runs (11 atoms): from 12 s (48 k-points, light settings) to 36 s (48 k-points, spin-polarised, light settings) on 4 vCPUs (Intel Xeon), summing to 3.3 min.", "r²SCAN+U+rVV10 single point, 22 runs (spin-polarised): from 8 s (11 atoms, 64 k-points, light settings) to 40 s (44 atoms, 16 k-points, light settings) on 16 vCPUs (Intel Xeon), summing to 6.1 min.", "r²SCAN+U+rVV10 search for the lowest filling of the orbitals, 3 runs (spin-polarised, light settings): from 42 s (22 atoms, 9 k-points) to 96 s (11 atoms, 8 k-points) on 4 vCPUs (Intel Xeon), summing to 3.9 min.", "r²SCAN+U+rVV10 relaxation, 6 runs (spin-polarised): from 10 s (11 atoms, 36 k-points, 2 steps) to 37 s (11 atoms, 144 k-points, 2 steps) on 16 vCPUs (Intel Xeon), summing to 2.5 min.", "r²SCAN+U+rVV10 single point with band energies, 3 runs (22 atoms, spin-polarised): from 30 s (72 k-points, bands at 25 k-points) to 94 s (72 k-points, bands at 61 k-points) on 16 vCPUs (Intel Xeon), summing to 2.7 min.", "r²SCAN+U+rVV10+SOC single point with band energies, 2 runs (22 atoms, 24 k-points): 42 s (bands at 11 k-points) and 68 s (with a search for the band edges over many further k-points) on 16 vCPUs (Intel Xeon).", "Together these used 4.0 vCPU-hours."]}}